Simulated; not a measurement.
{"formula": "Pd16S7", "space_group": "I-43m", "property": "dilute substitutional solute", "of": {"solute": "Al"}, "method": {"name": "r²SCAN supercell, relaxed in a fixed cell and corrected for its strain", "program": "dft", "known_error": "In pure non-magnetic metals, plain r²SCAN missed 22 measured heats of solution by 0.13 eV on average and up to 0.5, 32 changes of volume by 0.6 Å³ and up to 3.8, with transition metals' the worst, and 18 bindings with a vacancy by 0.07 eV and up to 0.2, and all three heats at saturation were 0.3 to 0.7 eV too high; no compound was checked."}, "notes": ["One atom of Al took the place of one of Pd or S in a supercell of 92 atoms that repeats every 12.7 Å, and the atoms were relaxed in the fixed cell. Each of four unlike sites was calculated.", "An element's sites are numbered in the order in which the structure lists them."], "values": {"replaces": "Pd", "site": ["Pd", "8c", 0.1159, 0.1159, 0.1159], "heat_of_solution_from_its_element_eV": -1.57, "chemical_potential_of_the_replaced_atom_for_that_heat_from_its_element_eV": -0.08, "heat_of_solution_at_saturation_eV": 0.81, "change_of_volume_Å3_per_solute_atom": 0.1}, "structure": {"cell": {"a": 8.986}, "sites": [["Pd", "8c", 0.1159, 0.1159, 0.1159], ["Pd", "24g", 0.1692, 0.1692, 0.4175], ["S", "6b", 0, 0.5, 0.5], ["S", "8c", 0.3438, 0.3438, 0.3438]], "relaxed_in": "r²SCAN", "starting_structure": "a measured one from the Crystallography Open Database"}, "ground_state": {"method": "r²SCAN", "program": "dft", "energy_above_hull_meV_per_atom": 0, "magnetic_order": "none"}, "notes_on_the_results": {"notes": ["Its heat of solution on Pd1 is −1.57 eV, counted from fcc Al (space group Fm-3m), so dissolving it gives off heat. That is for the growth of the host that favours the solute most, with a chemical potential, counted from the element at 0 K, of −0.08 eV for Pd, in equilibrium with solid PdS from the Materials Project. The heat would be −1.27 eV on Pd2, −0.97 eV on S2 and −0.74 eV on S1, in the growth that favours each. So those differences needn't be site preferences. The Al prefers the site of Pd1 to that of S2 by 0.64 eV where the host is grown poorest in Pd, and the site of Pd1 to that of S2 by 0.58 eV where it is poorest in S. At saturation the heat on Pd1 is 0.81 eV, with chemical potentials, counted from the elements at 0 K, of −2.37 eV for Al and −0.08 eV for Pd, in equilibrium with solid PdS from the Materials Project and solid Pd₅Al from the Materials Project. The higher the heat at saturation, the less dissolves.", "With the Al on Pd1, relaxing moves the nearest atoms: 3 S by under 0.01 Å; 6 Pd by 0.02 to 0.12 Å inwards. The Al ends 0.06 Å off the site, and as nearest neighbours has 3 S at 2.52 Å and 6 Pd at 2.63 to 2.98 Å. By the cell's stress and the host's bulk modulus, each atom of Al would hardly change the crystal's volume, by 0.1 Å³. This state has no moments, and no run started with one on the solute.", "On Pd2 the Al would change the volume by +0.8 Å³, and has 2 S at 2.35 to 2.40 Å and 5 Pd at 2.53 to 2.71 Å. On S2 it would change the volume by +3.2 Å³, and has 6 Pd at 2.44 to 2.52 Å. On S1 it would change the volume by −1.1 Å³, ends 1.34 Å off the site, and has 8 Pd at 2.40 to 2.80 Å and 1 S at 2.60 Å.", "No site between the atoms was calculated. Each cell was relaxed again after the Al had been pushed 0.3 Å off its place, so that no symmetry could hold it. That lowered the cell's energy by 0.78 eV for the lone Al on S1, and the results above are for that form. A lower form may still have been missed. Zero-point motion and the entropy of vibrations are left out."]}, "run_times": {"this_property": ["Choice of a supercell: 2 s on 16 vCPUs (Intel Xeon).", "r²SCAN single point (23 atoms, 500 k-points): 47 s on 4 vCPUs (AMD EPYC 9R45).", "r²SCAN single point, 12 runs: from 19 s (23 atoms, 500 k-points) to 12 min (92 atoms, 5×5×5 k-mesh) on 16 vCPUs (AMD EPYC), summing to 39 min.", "r²SCAN relaxation in a fixed cell, 13 runs (92 atoms, 16 k-points): from 50 s (4 steps) to 5.5 min (11 steps) on 16 vCPUs (AMD EPYC), summing to 27 min.", "Together these used 18 vCPU-hours.", "Its runs, timed or not, include those on the perfect crystal, but not any shared ones behind its elements' energies and its competing phases."]}}